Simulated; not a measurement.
{"formula": "BaSi2O5", "space_group": "Pnma", "property": "formation and cohesive energy", "units": {"formation energy": "eV per atom", "cohesive energy": "eV per atom"}, "notes": ["The measured volume is a single paper's, mostly at room temperature, and other papers' can differ from it by 1 or 2%.", "These energies are for 0 K, without zero-point motion, and without spin–orbit coupling unless their method names it.", "The starting structure is a measured one from the Crystallography Open Database, with 32 atoms in the primitive cell.", "A method without structure_from relaxed the crystal itself. Its time sums all of its runs on this crystal, with any search of magnetic orders. A method with structure_from starts from that ground state, whose runs its time leaves out, and so does one with relaxed_again_from, which then relaxes the crystal by its own method. Runs on elements and free atoms, which many crystals share, are mostly left out too. Machines differ, so like runs' times can differ severalfold. K-points are counted before symmetry."], "calculated": {"the local density approximation": [{"method": "LDA", "program": "dft", "notes": ["Its PAW files were made for PBE, and in tests two programs' LDA formation energies typically differed by 0.01 eV per atom, and by 0.02 in oxides."], "values": {"formation energy": -3.255}, "volume_above_measured_percent": -4.5, "vCPU_hours": 0.21, "longest_run": "LDA single point (32 atoms, 24 k-points, spin-polarised): 21 s on 4 vCPUs (AMD EPYC)"}], "GGAs": [{"method": "BLYP", "program": "dft", "values": {"formation energy": -3.019}, "volume_above_measured_percent": 7.3, "vCPU_hours": 0.44, "longest_run": "BLYP relaxation (32 atoms, 24 k-points, 9 steps): 48 s on 16 vCPUs (Intel Xeon)"}, {"method": "PBE", "program": "dft", "values": {"formation energy": -2.92}, "volume_above_measured_percent": 3.8, "vCPU_hours": 0.22, "longest_run": "PBE single point (32 atoms, 24 k-points, spin-polarised): 21 s on 4 vCPUs (AMD EPYC)"}, {"method": "PBEsol", "program": "dft", "values": {"formation energy": -2.993}, "volume_above_measured_percent": -0.7, "vCPU_hours": 0.43, "longest_run": "PBEsol relaxation (32 atoms, 24 k-points, 7 steps): 41 s on 16 vCPUs (Intel Xeon)"}, {"method": "revPBE", "program": "dft", "values": {"formation energy": -2.784}, "volume_above_measured_percent": 7.3, "vCPU_hours": 0.27, "longest_run": "revPBE single point with band energies (32 atoms, 24 k-points, bands at 45 k-points): 22 s on 16 vCPUs (AMD EPYC)"}, {"method": "RPBE", "program": "dft", "values": {"formation energy": -2.777}, "volume_above_measured_percent": 8.4, "vCPU_hours": 0.25, "longest_run": "RPBE relaxation (32 atoms, 24 k-points, 9 steps): 22 s on 16 vCPUs (Intel Xeon)"}], "GGAs with dispersion forces": [{"method": "PBE+D3", "program": "dft", "values": {"formation energy": -2.976}, "volume_above_measured_percent": 0.3, "vCPU_hours": 0.22, "longest_run": "PBE+D3 single point (32 atoms, 24 k-points, spin-polarised): 22 s on 4 vCPUs (AMD EPYC)"}, {"method": "revPBE+D3", "program": "dft", "values": {"formation energy": -2.889}, "volume_above_measured_percent": 0.3, "vCPU_hours": 0.31, "longest_run": "revPBE+D3 relaxation (32 atoms, 24 k-points, 8 steps): 21 s on 16 vCPUs (Intel Xeon)"}], "meta-GGAs": [{"method": "r²SCAN", "program": "dft", "values": {"formation energy": -3.175, "cohesive energy": 6.37}, "volume_above_measured_percent": 0.4, "vCPU_hours": 0.29, "longest_run": "r²SCAN single point (32 atoms, 24 k-points, spin-polarised): 29 s on 4 vCPUs (AMD EPYC)"}, {"method": "r²SCAN+D3", "program": "dft", "values": {"formation energy": -3.205}, "volume_above_measured_percent": -1.1, "vCPU_hours": 0.52, "longest_run": "r²SCAN+D3 single point (32 atoms, 120 k-points): 54 s on 16 vCPUs (Intel Xeon)"}, {"method": "r²SCAN+D4", "program": "dft", "values": {"formation energy": -3.208}, "volume_above_measured_percent": -0.8, "vCPU_hours": 0.35, "longest_run": "r²SCAN+D4 single point (32 atoms, 24 k-points, spin-polarised): 27 s on 4 vCPUs (AMD EPYC)"}, {"method": "r²SCAN+rVV10", "program": "dft", "values": {"formation energy": -3.214, "cohesive energy": 6.48}, "volume_above_measured_percent": -1.4, "vCPU_hours": 0.5, "longest_run": "r²SCAN+rVV10 single point with band energies (32 atoms, 24 k-points, bands at 45 k-points): 24 s on 16 vCPUs (AMD EPYC)"}], "hybrid functionals": [{"method": "B3LYP", "program": "dft", "values": {"formation energy": -3.177}, "volume_above_measured_percent": 4.3, "vCPU_hours": 1.2, "longest_run": "B3LYP single point with band energies (32 atoms, 18 k-points, bands at 1 k-point): 2.2 min on 16 vCPUs (Intel Xeon)"}, {"method": "HSE06", "program": "dft", "values": {"formation energy": -3.053}, "volume_above_measured_percent": 1.4, "vCPU_hours": 0.71, "longest_run": "HSE06 single point with band energies (32 atoms, 18 k-points, bands at 1 k-point): 57 s on 16 vCPUs (Intel Xeon)"}, {"method": "HSE06+D3", "program": "dft", "values": {"formation energy": -3.117}, "volume_above_measured_percent": -2.6, "vCPU_hours": 0.86, "longest_run": "HSE06 single point with band energies (32 atoms, 18 k-points, bands at 1 k-point): 32 s on 16 vCPUs (AMD EPYC)"}, {"method": "HSEsol", "program": "dft", "values": {"formation energy": -3.125}, "volume_above_measured_percent": -1.8, "vCPU_hours": 3.9, "longest_run": "HSEsol relaxation (32 atoms, 6 k-points, 9 steps): 12 min on 16 vCPUs (Intel Xeon)"}, {"method": "PBE0", "program": "dft", "values": {"formation energy": -3.065}, "volume_above_measured_percent": 1.2, "vCPU_hours": 0.94, "longest_run": "PBE0 relaxation (32 atoms, 6 k-points, 6 steps): 87 s on 16 vCPUs (Intel Xeon)"}, {"method": "r²SCAN0", "program": "dft", "values": {"formation energy": -3.241}, "volume_above_measured_percent": -0.7, "vCPU_hours": 1.1, "longest_run": "r²SCAN0 relaxation (32 atoms, 6 k-points, 7 steps): 89 s on 16 vCPUs (Intel Xeon)"}, {"method": "r²SCANh", "program": "dft", "values": {"formation energy": -3.203}, "volume_above_measured_percent": 0.0, "vCPU_hours": 0.65, "longest_run": "r²SCANh relaxation (32 atoms, 6 k-points, 6 steps): 43 s on 16 vCPUs (AMD EPYC)"}]}}